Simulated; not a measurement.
{"formula": "Fe2TiO5", "space_group": "C2/c", "property": "surface energy and band edges", "of": {"face": "(1 0 0)", "termination": "O, with Fe at 0.47 Å, O at 0.97 Å and TiO at 1.75 Å beneath it as cut"}, "method": {"name": "r²SCAN+U (U = 2.5 eV on Fe and 1.4 eV on Ti) on a slab, with HSE06 for the band edges that are marked so", "program": "dft", "known_error": "Magnets with a gap are untested, and on ten faces of other crystals ionisation energies were on average 0.8 eV too low in r²SCAN and 0.4 eV off in HSE06, and up to 1.7 and 1.1 too low. No slab in those tests had a U."}, "notes": ["The slab was started in the crystal's magnetic order, and no other was tried at the face.", "The band edges are the crystal's own, and leave out the face's states in the gap.", "The moments are sizes, for each element's outermost atoms, however deep those lie. Each is within a sphere whose radius is about 0.4 of its atom's shortest bond, so a change in that bond at the face changes the value by that alone.", "The cut breaks 11.3 Fe–O (1.89 Å) bonds per nm², for the two new faces together.", "With a U, the d or f electrons at a face may have several states, and no other was sought.", "The slab is bare and stoichiometric. A learned potential (PET-OMat) chose its cut and starting positions, from which r²SCAN+U relaxed it, with its middle held. A reconstruction may have been missed.", "The remaining notes are on the crystal's structure and ground state.", "A real form can lie above another if it is made at high pressure or temperature. DFT can also misrank two forms, as r²SCAN puts rutile above anatase, and hcp Co above bcc.", "In our tests on oxides, the gap in r²SCAN with a U missed measured ones by 0.5 eV on average, and was about as often too wide as too narrow.", "r²SCAN+U can choose the wrong magnetic order, or give one to a crystal that really has none."], "values": {"surface_energy_J_per_m2": 1.32, "ionisation_energy_eV": 6.87, "electron_affinity_eV": 4.38, "ionisation_energy_hse06_eV": 7.51, "electron_affinity_hse06_eV": 4.09, "gap_at_face_eV": 2.3, "filled_surface_states_above_valence_top_eV": 0.19, "tensile_surface_stress_averaged_over_directions_N_per_m": -0.4, "outer_atoms_move_out_from_slab_middle_A": {"O": -0.01}, "moment_within_spheres_of_topmost_atoms_μB": {"Fe": 3.75}, "their_moment_within_spheres_in_the_crystal_μB": {"Fe": 3.84}}, "structure": {"cell": {"a": 10.143, "b": 5.028, "c": 7.053, "beta": 111.07}, "sites": [["Fe", "8f", 0.1353, 0.4954, 0.2282], ["Ti", "4a", 0, 0, 0], ["O", "4e", 0, 0.8135, 0.25], ["O", "8f", 0.0823, 0.3333, 0.4505], ["O", "8f", 0.1849, 0.1523, 0.1503]], "relaxed_in": "r²SCAN+U (U = 2.5 eV on Fe and 1.4 eV on Ti)", "starting_structure": "a calculated one from the Materials Project", "slab": {"atoms": 96, "thickness_A": 28.4, "surface_cell": {"a": 5.03, "b": 7.05, "gamma": 90.0}}}, "ground_state": {"method": "r²SCAN+U", "program": "dft", "energy_above_hull_meV_per_atom": 32, "magnetic_order": "antiferromagnetic"}, "notes_on_the_results": {"notes": ["The remaining notes are on the crystal's structure and ground state.", "Another structure of this formula, one from the Materials Project in space group Cmc2_1, lies 13 meV per atom below the crystal."]}, "run_times": {"this_property": ["The learned potential PET-OMat, first guess at the structure, which DFT may not use (32 atoms): 7 s on 4 vCPUs (Intel Xeon).", "The learned potential PET-OMat, screening and relaxations of candidate slabs, 4 runs: from 67 s (at most 96 atoms, 1 face) to 17 min (at most 200 atoms, 7 faces) on 16 vCPUs (AMD EPYC), summing to 27 min.", "r²SCAN+U relaxation in a fixed cell, 6 runs (spin-polarised, cell with vacuum): from 71 s (64 atoms, 12 k-points, 6 steps) to 6.4 min (192 atoms, 4 k-points, 5 steps) on 16 vCPUs (AMD EPYC), summing to 20 min.", "r²SCAN+U single point, 13 runs (spin-polarised): from 14 s (32 atoms, 36 k-points) to 5.0 min (192 atoms, 4 k-points, cell with vacuum) on 16 vCPUs (AMD EPYC), summing to 19 min.", "r²SCAN+U single point with band energies, 4 runs (spin-polarised): from 12 s (32 atoms, 24 k-points, bands at 1 k-point) to 9.9 min (192 atoms, 4 k-points, bands at 14 k-points, cell with vacuum) on 16 vCPUs (AMD EPYC), summing to 18 min.", "HSE06 single point with band energies (32 atoms, 24 k-points, bands at 4 k-points, spin-polarised): 1.7 min on 16 vCPUs (AMD EPYC).", "HSE06 single point (128 atoms, 4 k-points, spin-polarised, cell with vacuum): 5.4 h on 32 vCPUs (Intel Xeon).", "HSE06 single point (64 atoms, 6 k-points, spin-polarised, cell with vacuum): 58 min on 16 vCPUs (AMD EPYC).", "HSE06 single point, unfinished (64 atoms, 6 k-points, spin-polarised, cell with vacuum): 5.0 h on 16 vCPUs (AMD EPYC).", "Together these used 292 vCPU-hours.", "These runs were for 3 cuts of its faces together."]}}